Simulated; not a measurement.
{"formula": "Ti3Nb2Mo", "space_group": "P2_1/m", "property": "electric field gradients and quadrupole couplings", "method": {"name": "r²SCAN", "program": "dft", "known_error": "In our tests on 74 crystals, 83 quadrupole couplings of various elements lay typically 10% from the measured ones, and within 25% four times in five, though small ones can be far off."}, "notes": ["The gradients are for atoms at rest. Vzz is the tensor's principal value of largest size. A coupling is the size of eQVzz/h, for the isotope's tabulated quadrupole moment Q (Stone, IAEA, INDC(NDS)-0833, 2021). A site's number counts its element's sites in the structure's order."], "caution": "Some of these results are doubtful; see the notes after them.", "values": {"sites": {"Ti1": {"Vzz_1e21_V_per_m2": 0.57, "asymmetry": 0.93, "isotope": "49Ti", "quadrupole_coupling_size_MHz": 3.39, "highest_NQR_line_MHz": 0.658}, "Ti2": {"Vzz_1e21_V_per_m2": -1.09, "asymmetry": 0.88, "isotope": "49Ti", "quadrupole_coupling_size_MHz": 6.52, "highest_NQR_line_MHz": 1.28}, "Ti3": {"Vzz_1e21_V_per_m2": -0.64, "asymmetry": 0.26, "isotope": "49Ti", "quadrupole_coupling_size_MHz": 3.85, "highest_NQR_line_MHz": 0.819}, "Nb1": {"Vzz_1e21_V_per_m2": -1.59, "asymmetry": 0.2, "Vzz_axis": "along c", "isotope": "93Nb", "quadrupole_coupling_size_MHz": 12.3, "highest_NQR_line_MHz": 2.05}, "Nb2": {"Vzz_1e21_V_per_m2": -2.24, "asymmetry": 0.45, "Vzz_axis": "along its bonds to Mo and Ti", "isotope": "93Nb", "quadrupole_coupling_size_MHz": 17.3, "highest_NQR_line_MHz": 2.84}, "Mo": {"Vzz_1e21_V_per_m2": -2.61, "asymmetry": 0.9, "isotope": "95Mo", "quadrupole_coupling_size_MHz": 1.39, "highest_NQR_line_MHz": 0.374}}}, "structure": {"cell": {"a": 5.661, "b": 4.537, "c": 7.935, "beta": 90.02}, "sites": [["Ti", "2e", 0.0052, 0.25, 0.2723], ["Ti", "2e", 0.3177, 0.25, 0.5741], ["Ti", "2e", 0.5126, 0.25, 0.2408], ["Nb", "2e", 0.1812, 0.25, 0.9181], ["Nb", "2e", 0.6799, 0.25, 0.9039], ["Mo", "2e", 0.8198, 0.25, 0.5837]], "relaxed_in": "r²SCAN", "starting_structure": "a calculated one from the Alexandria database"}, "ground_state": {"method": "r²SCAN", "program": "dft", "energy_above_hull_meV_per_atom": 23, "magnetic_order": "none"}, "notes_on_the_results": {"notes": ["By Löwdin's projections, Nb1's d orbitals hold 4.49 electrons, and dxy + dx²−y² − (dxz + dyz)/2 − dz² is +0.01, with z along the axis of Vzz; Nb2's d orbitals hold 4.58 electrons, and dxy + dx²−y² − (dxz + dyz)/2 − dz² is +0.03, with z along the axis of Vzz. These counts move charge from anions to cations, so they compare only between sites with like neighbours, and to about 0.03 electron. A positive imbalance makes Vzz more positive, but uneven p orbitals, which aren't counted, often outweigh it.", "At Ti1, Ti2, Ti3 and Mo, a coarser mesh of k-points may change the gradient by up to a quarter, or by 0.04 × 10²¹ V/m² where it is small.", "Where the asymmetry is near 1, Vzz's sign and axis say little."]}, "run_times": {"this_property": ["r²SCAN single point with electric field gradients, 2 runs (12 atoms): 23 s (420 k-points) and 28 s (882 k-points) on 16 vCPUs (AMD EPYC).", "r²SCAN single point (12 atoms, 420 k-points): 24 s on 16 vCPUs (AMD EPYC).", "Together these used 20 vCPU-minutes."]}}